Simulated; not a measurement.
{"material": "TiH₂ on GaN(000-1)", "family": "contacts to nitride semiconductors", "design": {"semiconductor": "GaN", "face": "(000-1)", "contact": "TiH2"}, "name": "TiH₂ on GaN(000-1)", "semiconductor": "GaN", "semiconductor_face": "(000-1)", "contact": "TiH2", "contact_structure": "relaxed from COD 2310984", "contact_space_group": "I4/mmm", "spin": "none, so any magnetic order is left out", "terminating_element": null, "segregated_element": null, "method": "Periodic cells of alternating semiconductor and contact, each with two interfaces and its own orientation of the contact, which takes the strain. The learned potential PET-MAD chose each cell's endings and arrangement. Our DFT code then relaxed all but the semiconductor's middle in r²SCAN (PAW, 480 eV). A barrier joins r²SCAN's Fermi level to the bulk's HSE06 band edges through the electrostatic potential in that middle, with spin–orbit coupling in the valence edge. It is the named face's, and the interface energy is the mean of that face's and the opposite one's. The interface energy is against the bulk semiconductor and the strained contact, whose strain energy is the learned potential's, at the chemical potentials given, which are in the middle of any range that is left free, and against the pure element for any added atoms. That with no reservoir has each cell at the potentials that favour it least, of those that the two crystals allow. A relaxation has settled once its forces are under 0.12 eV/Å and the next step promises under 0.03 eV, or once they are under 0.35 eV/Å and two steps have gained under 0.03 eV.", "check_against_measurements": {"summary": "This method failed its comparison with measurements on such contacts. Against published electron barriers of 13 contacts on GaN and AlN, it was 1.16 eV off (root mean square), though studies of n-type and p-type layers differ by more than that among themselves. Within one study, the difference between two contacts was 1.00 eV off, which is worse than the 0.42 eV of predicting none. AlGaN₂, BN, most compounds and interface energies are unchecked. That comparison came before the search was made to favour stoichiometric faces, and a rerun of most of its cases was still worse than predicting none. The calculated gaps of GaN and AlN are 3.15 and 5.61 eV, against a measured 3.43 (Liu et al., MRS Proceedings) and 6.02 (Physical Review B 82, 075208, 2010). So these values are this method's, and aren't known to be a real contact's.", "properties": {}}, "notes": ["on this polar face the barrier is rough, as the potential's slope in the semiconductor's middle is followed in a straight line to the face", "every interface is clean and at 0 K; the search lets the outer 3 to 4 Å of each crystal mix, which for a reactive metal can take up most or all of the contact, as that may be only 11 Å thick", "the search is short and can miss the lowest arrangement, and the barriers have no image lowering or band bending", "the k-mesh is shifted to leave out the zone's centre, so states at a band's very edge aren't sampled; a negative barrier means that the Fermi level lies in the band, and its size is rough", "VASP supplied the band edges' small steps from the k-mesh to the true extrema, and the spin–orbit shift", "in choosing the cells, any more or less N than a stoichiometric face has was priced at whichever end of the semiconductor's range of chemical potentials favours it least", "the search could add or remove outer atoms, so the element that meets the contact needn't be the one that usually ends this face"], "caution": "Some of these results are doubtful; see the notes after them.", "electron_barrier_eV": 0.57, "hole_barrier_eV": 2.58, "hse06_band_gap_eV": 3.15, "interface_energy_J_per_m2": -1.75, "interface_energy_with_no_reservoir_J_per_m2": 0.49, "values_are": "means over the cells", "cells_without_a_result": 0, "barrier_standard_error_eV": 0.27, "barrier_standard_error_is": "from the 0.27 eV by which such a contact's cells usually scatter", "chemical_potentials_against_the_elements_eV": {"Ga": -0.65, "N": -0.65, "Ti": -0.82, "H": -0.41}, "cells": [{"contact_face": "(101)", "contact_strains_percent": [5.1, -0.2], "area_angstrom2": 26.4, "formula": "H30Ga24N29Ti20", "electron_barrier_eV": 0.57, "hole_barrier_eV": 2.58, "interface_energy_J_per_m2": -1.75, "rough_electron_barrier_at_the_opposite_face_eV": 1.91, "depth_of_the_deepest_atom_whose_bonding_differs_from_the_bulks_angstrom": 5.2, "k_mesh": [6, 6, 1], "largest_force_eV_per_angstrom": 0.076, "relaxation_settled": true, "thickest_mixed_layer_angstrom": 1.2, "contact_atoms": 50, "contact_atoms_over_3.6_angstrom_from_the_semiconductors": 25, "structure_from_the_learned_potential": {"lattice_angstrom": [[4.783, 2.761, 0.0], [-4.783, 2.761, 0.0], [-1.619, 0.936, 37.897]], "species": ["H", "H", "H", "Ti", "Ti", "Ti", "H", "H", "H", "H", "H", "H", "Ti", "Ti", "Ti", "N", "N", "N", "Ti", "Ti", "N", "N", "N", "Ga", "Ga", "Ga", "Ga", "Ga", "Ga", "N", "N", "N", "Ga", "Ga", "Ga", "N", "N", "N", "Ga", "Ga", "Ga", "N", "N", "N", "Ga", "Ga", "Ga", "N", "N", "N", "Ga", "Ga", "Ga", "N", "N", "N", "Ga", "Ga", "Ga", "N", "N", "N", "Ga", "Ga", "Ga", "N", "N", "N", "H", "Ti", "Ti", "Ti", "N", "N", "H", "H", "H", "H", "H", "Ti", "Ti", "Ti", "H", "H", "H", "H", "H", "H", "Ti", "Ti", "Ti", "H", "H", "H", "H", "H", "H", "Ti", "Ti", "Ti", "H", "H", "H"], "cartesian_positions_angstrom": [[-0.007, 0.0, -15.669], [-1.603, 2.759, -15.668], [1.589, 2.759, -15.669], [-0.008, 3.682, -15.075], [1.586, 0.922, -15.064], [-1.602, 0.921, -15.064], [3.181, 1.842, -14.431], [-3.194, 1.842, -14.432], [-0.007, 1.842, -14.429], [1.588, 0.925, -13.234], [-1.601, 0.925, -13.234], [-0.005, 3.686, -13.234], [1.521, 4.568, -12.478], [-1.526, 4.57, -12.476], [-0.003, 1.929, -12.473], [-0.006, 0.101, -11.466], [-1.683, 2.717, -11.467], [1.671, 2.719, -11.466], [1.587, 0.922, -10.255], [-1.6, 0.92, -10.254], [-0.002, 1.693, -8.994], [3.053, 1.923, -8.995], [-3.06, 1.921, -8.996], [-0.003, 5.421, -8.053], [-1.507, 2.819, -8.054], [1.5, 2.817, -8.052], [-1.579, 2.768, -5.545], [0.002, -0.016, -5.544], [1.582, 2.768, -5.545], [-3.188, 3.68, -4.881], [3.188, 3.68, -4.881], [0.0, 3.681, -4.848], [-3.188, 3.682, -2.917], [3.188, 3.682, -2.917], [0.0, 3.682, -2.917], [-1.594, 2.761, -2.277], [0.0, 0.0, -2.277], [1.594, 2.761, -2.277], [-1.594, 2.761, -0.32], [0.0, 0.0, -0.32], [1.594, 2.761, -0.32], [-3.188, 3.682, 0.32], [3.188, 3.682, 0.32], [0.0, 3.682, 0.32], [-3.188, 3.682, 2.277], [3.188, 3.682, 2.277], [0.0, 3.682, 2.277], [-1.594, 2.761, 2.917], [0.0, 0.0, 2.917], [1.594, 2.761, 2.917], [-1.594, 2.765, 4.862], [0.0, 0.004, 4.863], [1.595, 2.764, 4.863], [-3.188, 3.684, 5.513], [3.188, 3.685, 5.513], [-0.0, 3.684, 5.511], [-0.002, 3.685, 7.449], [-3.187, 3.686, 7.452], [-1.594, 0.926, 7.452], [-4.783, 2.764, 8.103], [1.592, 2.768, 8.103], [-1.595, 2.766, 8.112], [0.003, 5.521, 10.029], [1.59, 2.773, 10.029], [-1.593, 2.767, 10.044], [3.2, 3.674, 10.69], [1.588, 0.942, 10.69], [-0.007, 3.684, 10.707], [-3.132, 1.877, 12.203], [3.12, 3.673, 12.7], [-3.236, 3.632, 12.698], [0.1, 3.746, 12.733], [-1.613, 4.555, 13.179], [-0.053, 1.856, 13.181], [-4.171, 2.428, 13.818], [1.61, 3.455, 13.824], [3.169, 3.69, 14.814], [-3.197, 3.671, 14.816], [-0.05, 3.66, 14.864], [-1.636, 4.578, 15.268], [-0.048, 1.829, 15.268], [1.558, 4.588, 15.298], [-1.628, 2.749, 15.894], [4.748, 2.75, 15.914], [1.561, 2.748, 15.915], [1.564, 4.599, 17.218], [3.155, 1.836, 17.218], [-0.034, 1.836, 17.219], [-1.628, 2.76, 17.807], [4.747, 2.761, 17.81], [1.56, 2.758, 17.81], [3.157, 3.679, 18.416], [-0.032, 3.68, 18.415], [1.562, 0.919, 18.416], [-1.626, 2.766, 19.718], [4.749, 2.766, 19.72], [1.562, 2.764, 19.72], [-0.032, 3.689, 20.316], [1.562, 0.928, 20.316], [3.156, 3.69, 20.315], [-0.032, 1.849, 20.914], [1.562, 4.61, 20.914], [3.157, 1.848, 20.911]]}, "structure_relaxed_in_r2scan": {"lattice_angstrom": [[4.783, 2.761, 0.0], [-4.783, 2.761, 0.0], [-1.62, 1.004, 37.795]], "species": ["H", "H", "H", "Ti", "Ti", "Ti", "H", "H", "H", "H", "H", "H", "Ti", "Ti", "Ti", "N", "N", "N", "Ti", "Ti", "N", "N", "N", "Ga", "Ga", "Ga", "Ga", "Ga", "Ga", "N", "N", "N", "Ga", "Ga", "Ga", "N", "N", "N", "Ga", "Ga", "Ga", "N", "N", "N", "Ga", "Ga", "Ga", "N", "N", "N", "Ga", "Ga", "Ga", "N", "N", "N", "Ga", "Ga", "Ga", "N", "N", "N", "Ga", "Ga", "Ga", "N", "N", "N", "H", "Ti", "Ti", "Ti", "N", "N", "H", "H", "H", "H", "H", "Ti", "Ti", "Ti", "H", "H", "H", "H", "H", "H", "Ti", "Ti", "Ti", "H", "H", "H", "H", "H", "H", "Ti", "Ti", "Ti", "H", "H", "H"], "cartesian_positions_angstrom": [[-0.006, -0.009, -15.628], [-1.603, 2.748, -15.627], [1.591, 2.748, -15.628], [-0.005, 3.677, -15.064], [1.588, 0.915, -15.04], [-1.599, 0.914, -15.04], [3.192, 1.83, -14.43], [-3.201, 1.83, -14.43], [-0.005, 1.844, -14.43], [1.591, 0.925, -13.202], [-1.598, 0.926, -13.202], [-0.003, 3.687, -13.198], [1.515, 4.565, -12.481], [-1.521, 4.565, -12.481], [-0.003, 1.937, -12.485], [-0.003, 0.104, -11.447], [-1.682, 2.719, -11.448], [1.676, 2.719, -11.447], [1.588, 0.927, -10.257], [-1.594, 0.926, -10.257], [-0.002, 1.688, -8.992], [3.05, 1.926, -8.992], [-3.054, 1.926, -8.992], [-0.002, 5.424, -8.035], [-1.507, 2.819, -8.036], [1.504, 2.819, -8.035], [-1.582, 2.771, -5.54], [-0.001, -0.013, -5.54], [1.58, 2.771, -5.54], [-3.189, 3.683, -4.878], [3.188, 3.684, -4.878], [-0.001, 3.684, -4.846], [-3.188, 3.682, -2.917], [3.188, 3.682, -2.917], [0.0, 3.682, -2.917], [-1.594, 2.761, -2.277], [0.0, 0.0, -2.277], [1.594, 2.761, -2.277], [-1.594, 2.761, -0.32], [0.0, 0.0, -0.32], [1.594, 2.761, -0.32], [-3.188, 3.682, 0.32], [3.188, 3.682, 0.32], [0.0, 3.682, 0.32], [-3.188, 3.682, 2.277], [3.188, 3.682, 2.277], [0.0, 3.682, 2.277], [-1.594, 2.761, 2.917], [0.0, 0.0, 2.917], [1.594, 2.761, 2.917], [-1.593, 2.762, 4.866], [0.001, 0.001, 4.866], [1.596, 2.762, 4.866], [-3.187, 3.682, 5.516], [3.19, 3.682, 5.516], [0.001, 3.682, 5.515], [0.003, 3.683, 7.461], [-3.187, 3.683, 7.462], [-1.592, 0.921, 7.463], [-4.78, 2.761, 8.111], [1.596, 2.763, 8.111], [-1.591, 2.762, 8.109], [0.007, 5.523, 10.061], [1.6, 2.764, 10.06], [-1.594, 2.76, 10.056], [3.202, 3.679, 10.711], [1.6, 0.93, 10.712], [-0.006, 3.676, 10.72], [-3.172, 1.847, 12.156], [3.117, 3.72, 12.742], [-3.188, 3.593, 12.745], [0.081, 3.724, 12.742], [-1.605, 4.594, 13.164], [-0.01, 1.83, 13.166], [-4.172, 2.401, 13.794], [1.592, 3.467, 13.794], [3.166, 3.693, 14.792], [-3.184, 3.65, 14.791], [-0.045, 3.65, 14.843], [-1.627, 4.547, 15.249], [-0.058, 1.827, 15.248], [1.558, 4.575, 15.29], [-1.644, 2.729, 15.908], [4.749, 2.746, 15.889], [1.567, 2.735, 15.888], [1.56, 4.592, 17.21], [3.153, 1.828, 17.212], [-0.036, 1.83, 17.212], [-1.629, 2.75, 17.814], [4.742, 2.751, 17.799], [1.557, 2.746, 17.799], [3.151, 3.675, 18.381], [-0.034, 3.677, 18.38], [1.557, 0.914, 18.382], [-1.63, 2.788, 19.695], [4.746, 2.786, 19.686], [1.558, 2.786, 19.686], [-0.033, 3.712, 20.271], [1.556, 0.95, 20.272], [3.152, 3.713, 20.271], [-0.035, 1.875, 20.854], [1.56, 4.636, 20.855], [3.153, 1.874, 20.848]]}}], "notes_on_the_results": {"notes": ["in cell 1 the two interfaces together hold much more N than the semiconductor's formula gives, as the search could add and remove atoms; a real contact with less N to draw on could have another barrier", "a negative interface energy may mean that the two crystals gain by reacting, or may come from where a free chemical potential was put in its range. The barrier is that of the arrangements found, and another search could give a different one", "the search could add or remove atoms at the chemical potentials given, as if from a reservoir, and the interface energy includes what that gained; had the two crystals been their only source, with pure elements left over, the same cells would give 0.49 J/m², or less if those elements reacted in turn", "the learned potential has this contact's own cell up to 6% from r²SCAN's, so its choice of cells, and the strain energy that the interface energy rests on, are less sure"]}, "run_times": ["structure search with the learned potential PET-MAD, 2 runs (103 to 234 atoms): 614 to 1,058 s each on 16 vCPUs (AMD EPYC).", "r²SCAN relaxation in our DFT code (103 atoms): 154 s on 16 vCPUs (Intel Xeon).", "r²SCAN single point in our DFT code (103 atoms): 535 s on 16 vCPUs (Intel Xeon)."]}